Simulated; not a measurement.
{"formula": "Y8Ge3Se3S", "space_group": "R-3m", "property": "electric field gradients and quadrupole couplings", "method": {"name": "r²SCAN+rVV10", "program": "dft", "known_error": "In our tests on 74 crystals, 83 quadrupole couplings of various elements lay typically 10% from the measured ones, and within 25% four times in five, though small ones can be far off."}, "notes": ["The gradients are for atoms at rest. Vzz is the tensor's principal value of largest size. A coupling is the size of eQVzz/h, for the isotope's tabulated quadrupole moment Q (Stone, IAEA, INDC(NDS)-0833, 2021). A site's number counts its element's sites in the structure's order."], "caution": "Some of these results are doubtful; see the notes after them.", "values": {"sites": {"Y1": {"Vzz_1e21_V_per_m2": 0.74, "asymmetry": 0.0}, "Y2": {"Vzz_1e21_V_per_m2": 6.18, "asymmetry": 0.18}, "Ge": {"Vzz_1e21_V_per_m2": 1.87, "asymmetry": 0.68, "isotope": "73Ge", "quadrupole_coupling_size_MHz": 8.87, "highest_NQR_line_MHz": 1.42}, "Se": {"Vzz_1e21_V_per_m2": -3.59, "asymmetry": 0.42}, "S": {"Vzz_1e21_V_per_m2": 0.97, "asymmetry": 0.0, "Vzz_axis": "along c", "isotope": "33S", "quadrupole_coupling_size_MHz": 1.64, "highest_NQR_line_MHz": 0.818}}}, "structure": {"cell": {"a": 8.154, "c": 19.827}, "sites": [["Y", "6c", 0, 0, 0.2461], ["Y", "18h", 0.1654, 0.8346, 0.087], ["Ge", "9d", 0.5, 0, 0.5], ["Se", "9e", 0.5, 0, 0], ["S", "3b", 0, 0, 0.5]], "relaxed_in": "r²SCAN+rVV10", "starting_structure": "a calculated one from the Alexandria database"}, "ground_state": {"method": "r²SCAN+rVV10", "program": "dft", "energy_above_hull_meV_per_atom": 68, "magnetic_order": "none"}, "notes_on_the_results": {"notes": ["By Löwdin's projections, S's p orbital along the axis of Vzz holds 1.59 electrons, and the two across it 1.59 each on average. These counts move charge from anions to cations, so they compare only between sites with like neighbours, and to about 0.03 electron. In our tests an imbalance of under 0.2 electron followed the gradient poorly.", "At Y1, Y2, Ge and Se, a coarser mesh of k-points may change the gradient by up to a quarter, or by 0.04 × 10²¹ V/m² where it is small."]}, "run_times": {"this_property": ["r²SCAN+rVV10 single point with electric field gradients, 2 runs (15 atoms): 16 s (6×6×6 k-mesh) and 22 s (8×8×8 k-mesh) on 16 vCPUs (Intel Xeon).", "r²SCAN+rVV10 single point (15 atoms, 6×6×6 k-mesh): 24 s on 16 vCPUs (Intel Xeon).", "Together these used 17 vCPU-minutes."]}}